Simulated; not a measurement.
{"material": "amorphous SiO₂/largely crystalline HfO₂ with an oxide layer of 75% Sr and 25% B", "family": "dipole layers between amorphous silica and largely crystalline hafnia", "design": {"dopant": "B", "codopant": "Sr", "share": 75}, "added_cations_1e14_per_cm2": {"B": 1.81, "Sr": 5.44}, "method": "Learned potentials made this structure. NEP89 quenched the two films, and PET-MAD relaxed them, and then, with every mass set to 25 u, melted the middle of the stack at 5000 K, held it at 3200 K for 4.5 ps, cooled it to 1400 K in 9 ps and then to 100 K, and relaxed it. r²SCAN at 500 eV (PAW, Γ point, dipole correction) then relaxed it for up to 12 steps, towards 0.12 eV/Å. Atoms tagged 0 stayed where the potentials put them, and those tagged 2 moved as one body. The undoped stacks' and crystalline oxides' values were calculated beforehand in the DFT code, with the same PAW files. A threshold shift is the vacuum step of a blank, which is the same stack with a layer of HfO₂, less this stack's.", "check_against_measurements": "This method missed its check: for six elements, differences between mean shifts were 0.32 V off, where 0.25 was allowed and predicting no change gives 0.44. That supports a large change's direction, and not its size. The other quantities are unchecked. No measured shift was compared for B. Measured with Sr alone, in other stacks: the most negative of five caps of unknown dose (Kirsch et al., Applied Physics Letters, 2008), whose shifts were 0.25 to 0.6 V in size (Sivasubramani et al., VLSI Symposium 2007).", "limits": "There is no silicon channel, gate metal or fixed charge, and the layer was put at the interface by hand. The potentials have no explicit long-range electrostatics. PET-MAD's energies favour large dipoles more than r²SCAN's do, so it probably exaggerates differences between layers. The slab's free faces can set its gap. The melt's height is fixed by an assumed volume for each oxide, which the added thickness mostly repeats.", "note": "This is one small glass. Its step scatters from glass to glass by 0.6 to 1.2 V, depending on the layer, so only the mean of many is a prediction. A state's shares are as the DFT code divides it among the atoms, and another division would give other shares.", "zero_of_the_shifts": "The blank only adds HfO₂ to HfO₂, which should shift nothing, yet its vacuum step lies 0.26 ± 0.05 V from that of the stack with no layer, for an unknown cause. So the zero of these shifts is unsure by about that much, and those from the blank were mostly more negative than the measured ones.", "threshold_shift_of_all_cells_V": {"mean": -0.932, "standard_error": 0.089, "cells": 127, "mean_from_the_stack_with_no_layer": -0.661}, "r2SCAN": {"vacuum_step_hafnia_less_silica_eV": -0.722, "slab_gap_eV": 3.97, "highest_filled_state_shares": {"O": 0.95, "Si": 0.0, "Hf": 0.05, "Sr": 0.0, "B": 0.0}, "lowest_empty_state_shares": {"O": 0.39, "Si": 0.0, "Hf": 0.61, "Sr": 0.0, "B": 0.0}, "threshold_shift_V": -0.693, "largest_force_left_eV_per_angstrom": 0.232, "dopants": {"B": {"effective_coordination_number": 2.95, "oxygen_bond_angstrom": 1.36, "share_of_its_oxygens_on_Si": 0.5, "share_of_its_oxygens_on_Hf": 0.33}, "Sr": {"effective_coordination_number": 4.96, "oxygen_bond_angstrom": 2.537, "share_of_its_oxygens_on_Si": 0.33, "share_of_its_oxygens_on_Hf": 0.62}}, "Si_O_Si_bridges": 44, "oxygens_on_one_Si": 8, "O_O_bonds": 0}, "structure_from_the_learned_potentials": {"cell_angstrom": [10.5, 10.5, 29.0], "elements": "O O O O O Si Si O Si Si Si O Si Si O O O Si O Si Si O O Si Si Si O O O O O Si O O O O O O O O Si O O O Si O O O O O O O O Si O O O Si Si O Si Si Si O Si O Si O O O O O Hf O O O Hf O Hf O O O O O O O Hf O O O Hf Hf O O O O Hf O O O O O O Hf Hf O Hf O Hf O O Hf O O Hf Hf O O Hf O Hf O Hf O Hf O Hf O O Hf O Hf O O Hf O O O O O O O Hf Hf O O Sr O O O Sr B Sr O B O O O Sr Sr Sr", "tags": "10101100000011110010110100110001001100111010000101011100101101001011011021122222121211221221222121211111111222211122211221121112221212122121121111111111111111111", "positions_angstrom": [[9.665, 7.563, 10.403], [6.463, 9.793, 5.353], [8.25, 6.337, 12.254], [7.145, 3.904, 5.733], [6.31, 4.88, 12.837], [9.354, 0.874, 9.121], [5.062, 9.721, 6.191], [4.737, 3.018, 6.277], [2.286, 0.317, 6.27], [1.471, 7.931, 7.539], [6.609, 5.971, 8.626], [3.157, 4.156, 8.007], [2.87, 3.722, 11.951], [9.608, 6.248, 11.352], [1.3, 8.225, 9.134], [3.716, 4.63, 13.024], [5.326, 6.929, 8.251], [5.747, 4.28, 6.468], [4.053, 0.299, 10.586], [3.699, 2.698, 7.466], [0.289, 8.741, 10.28], [4.066, 2.769, 11.337], [3.79, 0.089, 5.634], [5.135, 4.238, 13.762], [8.681, 3.822, 6.301], [6.807, 9.943, 8.62], [10.064, 10.17, 9.972], [10.24, 8.786, 13.964], [4.597, 8.189, 6.081], [6.177, 4.528, 8.019], [0.676, 4.201, 8.645], [3.741, 1.793, 10.086], [8.748, 3.639, 7.921], [8.982, 10.395, 5.413], [0.271, 6.451, 12.497], [6.859, 5.612, 10.173], [1.889, 9.407, 6.982], [8.011, 6.479, 7.905], [9.689, 2.286, 9.876], [7.738, 0.729, 9.05], [2.115, 3.898, 9.264], [4.516, 2.015, 8.685], [8.208, 1.965, 13.63], [9.978, 0.842, 7.63], [9.97, 1.032, 6.014], [5.452, 10.163, 7.73], [8.366, 7.775, 5.59], [2.208, 2.291, 9.719], [2.732, 6.909, 7.287], [1.056, 8.891, 11.72], [0.962, 0.732, 5.406], [0.961, 7.0, 18.558], [5.57, 2.683, 13.765], [0.831, 7.964, 13.114], [9.45, 2.54, 5.654], [2.49, 1.681, 7.144], [6.16, 7.864, 13.943], [7.912, 9.303, 5.932], [5.428, 10.213, 11.246], [6.278, 9.43, 10.073], [9.066, 6.73, 6.645], [6.739, 5.971, 11.744], [4.341, 6.862, 6.942], [4.889, 5.607, 6.037], [6.688, 1.519, 13.417], [9.337, 5.275, 5.963], [9.716, 3.788, 9.238], [6.34, 0.859, 11.948], [0.046, 7.358, 6.975], [2.406, 4.672, 10.662], [9.529, 4.882, 10.454], [7.828, 9.237, 7.565], [9.526, 9.321, 22.107], [7.409, 5.551, 16.063], [8.834, 5.767, 19.783], [0.139, 0.571, 21.828], [6.858, 7.571, 23.198], [5.706, 2.321, 23.638], [4.267, 2.319, 22.118], [2.898, 9.313, 23.58], [1.486, 9.429, 19.835], [0.454, 5.822, 23.644], [3.584, 3.413, 17.6], [5.707, 5.824, 23.638], [10.299, 5.708, 15.89], [4.134, 2.379, 19.994], [6.858, 4.072, 23.204], [2.897, 5.816, 23.592], [6.857, 9.532, 19.074], [0.14, 4.069, 21.831], [9.523, 2.321, 22.11], [2.526, 7.72, 19.508], [2.861, 0.57, 21.633], [5.386, 4.069, 21.822], [2.898, 2.312, 23.596], [3.128, 8.569, 17.811], [9.525, 5.821, 22.106], [9.295, 0.834, 17.888], [0.454, 2.318, 23.647], [0.99, 4.359, 18.578], [4.95, 7.403, 16.503], [6.34, 1.748, 16.548], [0.873, 2.725, 16.277], [5.283, 2.345, 18.246], [0.15, 2.378, 18.275], [2.526, 0.581, 14.904], [10.092, 5.758, 17.814], [5.388, 7.567, 21.812], [4.269, 5.817, 22.117], [2.864, 7.557, 21.632], [8.145, 2.325, 23.576], [7.936, 7.714, 19.417], [9.246, 9.284, 19.985], [3.524, 5.821, 19.832], [1.606, 7.566, 23.217], [1.605, 4.066, 23.223], [8.114, 4.071, 21.619], [6.184, 7.05, 18.682], [5.728, 5.672, 16.899], [8.114, 0.575, 21.618], [6.855, 0.572, 23.201], [9.06, 3.822, 17.881], [2.716, 0.429, 19.504], [8.145, 9.322, 23.568], [2.744, 3.97, 19.46], [4.158, 9.292, 19.982], [8.18, 0.484, 19.486], [2.862, 4.059, 21.639], [0.455, 9.319, 23.645], [4.271, 9.318, 22.11], [6.839, 2.04, 19.501], [1.607, 0.567, 23.219], [1.596, 2.197, 19.728], [0.142, 7.572, 21.823], [7.892, 3.873, 19.51], [5.706, 9.321, 23.631], [8.146, 5.825, 23.57], [5.868, 9.881, 16.545], [8.116, 7.569, 21.616], [8.912, 7.524, 17.699], [6.202, 4.236, 18.382], [5.384, 0.571, 21.816], [2.584, 1.696, 16.456], [5.15, 8.763, 18.048], [1.669, 3.084, 12.782], [4.015, 0.774, 17.848], [3.99, 8.965, 14.861], [4.868, 4.724, 15.272], [4.925, 9.223, 12.424], [1.479, 0.725, 17.766], [1.755, 5.206, 14.619], [5.657, 8.063, 12.75], [0.576, 0.936, 13.391], [2.146, 7.572, 13.928], [6.189, 0.529, 15.91], [9.327, 2.374, 20.008], [6.284, 0.384, 14.541], [5.706, 7.187, 11.696], [8.361, 7.407, 14.905], [8.377, 3.417, 15.587], [0.223, 9.206, 17.683]]}, "structure_after_r2SCAN": {"cell_angstrom": [10.5, 10.5, 29.0], "elements": "O O O O O Si Si O Si Si Si O Si Si O O O Si O Si Si O O Si Si Si O O O O O Si O O O O O O O O Si O O O Si O O O O O O O O Si O O O Si Si O Si Si Si O Si O Si O O O O O Hf O O O Hf O Hf O O O O O O O Hf O O O Hf Hf O O O O Hf O O O O O O Hf Hf O Hf O Hf O O Hf O O Hf Hf O O Hf O Hf O Hf O Hf O Hf O O Hf O Hf O O Hf O O O O O O O Hf Hf O O Sr O O O Sr B Sr O B O O O Sr Sr Sr", "tags": "10101100000011110010110100110001001100111010000101011100101101001011011021122222121211221221222121211111111222211122211221121112221212122121121111111111111111111", "positions_angstrom": [[9.562, 7.582, 10.281], [6.463, 9.793, 5.353], [8.083, 6.473, 12.146], [7.145, 3.904, 5.733], [6.396, 4.726, 12.751], [9.346, 0.878, 9.12], [5.062, 9.721, 6.191], [4.737, 3.018, 6.277], [2.286, 0.317, 6.27], [1.471, 7.931, 7.539], [6.609, 5.971, 8.626], [3.157, 4.156, 8.007], [2.842, 3.668, 11.937], [9.453, 6.293, 11.262], [1.282, 8.235, 9.137], [3.801, 4.473, 12.99], [5.326, 6.929, 8.251], [5.747, 4.28, 6.468], [4.028, 0.203, 10.447], [3.699, 2.698, 7.466], [0.231, 8.722, 10.268], [3.986, 2.62, 11.359], [3.79, 0.089, 5.634], [5.232, 3.983, 13.626], [8.681, 3.822, 6.301], [6.807, 9.943, 8.62], [10.06, 10.185, 9.973], [10.123, 8.658, 14.074], [4.597, 8.189, 6.081], [6.177, 4.528, 8.019], [0.676, 4.201, 8.645], [3.702, 1.724, 10.051], [8.748, 3.639, 7.921], [8.982, 10.395, 5.413], [0.092, 6.427, 12.397], [6.866, 5.547, 10.137], [1.889, 9.407, 6.982], [8.011, 6.479, 7.905], [9.688, 2.289, 9.872], [7.725, 0.725, 9.067], [2.115, 3.881, 9.255], [4.516, 2.015, 8.685], [8.403, 1.918, 13.169], [9.978, 0.842, 7.63], [9.97, 1.032, 6.014], [5.452, 10.163, 7.73], [8.366, 7.775, 5.59], [2.183, 2.26, 9.673], [2.732, 6.909, 7.287], [0.875, 8.843, 11.764], [0.962, 0.732, 5.406], [0.785, 6.834, 17.969], [5.748, 2.45, 13.567], [0.648, 7.841, 13.129], [9.45, 2.54, 5.654], [2.49, 1.681, 7.144], [5.792, 7.619, 13.774], [7.912, 9.303, 5.932], [5.371, 10.077, 11.126], [6.273, 9.289, 10.001], [9.066, 6.73, 6.645], [6.628, 5.904, 11.685], [4.341, 6.862, 6.942], [4.889, 5.607, 6.037], [6.91, 1.357, 13.169], [9.337, 5.275, 5.963], [9.708, 3.792, 9.234], [6.365, 0.664, 11.784], [0.046, 7.358, 6.975], [2.46, 4.636, 10.642], [9.448, 4.887, 10.423], [7.828, 9.237, 7.565], [9.26, 9.167, 21.603], [7.412, 5.712, 15.782], [8.593, 5.629, 19.267], [-0.127, 0.417, 21.324], [6.592, 7.417, 22.694], [5.44, 2.167, 23.134], [4.001, 2.165, 21.614], [2.632, 9.159, 23.076], [1.225, 9.26, 19.356], [0.188, 5.668, 23.14], [3.272, 3.264, 17.081], [5.441, 5.67, 23.134], [10.268, 5.481, 15.48], [3.868, 2.231, 19.482], [6.592, 3.918, 22.7], [2.631, 5.662, 23.088], [6.626, 9.414, 18.576], [-0.126, 3.916, 21.327], [9.258, 2.168, 21.606], [2.26, 7.578, 19.006], [2.595, 0.416, 21.129], [5.121, 3.915, 21.318], [2.632, 2.158, 23.092], [2.84, 8.571, 17.323], [9.259, 5.668, 21.602], [9.08, 0.63, 17.368], [0.189, 2.165, 23.143], [0.708, 4.207, 18.084], [4.564, 7.151, 16.208], [6.138, 1.458, 16.232], [0.626, 2.538, 15.732], [5.042, 2.23, 17.769], [-0.122, 2.208, 17.724], [2.389, 0.474, 14.434], [9.824, 5.639, 17.346], [5.122, 7.414, 21.308], [4.003, 5.663, 21.613], [2.598, 7.403, 21.128], [7.879, 2.171, 23.072], [7.762, 7.629, 18.963], [9.008, 9.172, 19.52], [3.248, 5.666, 19.323], [1.34, 7.413, 22.713], [1.339, 3.912, 22.719], [7.848, 3.917, 21.115], [5.993, 6.962, 18.276], [5.708, 5.616, 16.603], [7.848, 0.421, 21.114], [6.589, 0.418, 22.697], [8.794, 3.666, 17.315], [2.444, 0.254, 18.985], [7.88, 9.168, 23.064], [2.451, 3.809, 18.972], [3.917, 9.12, 19.485], [7.958, 0.35, 18.97], [2.596, 3.905, 21.135], [0.19, 9.165, 23.141], [4.005, 9.164, 21.606], [6.597, 1.899, 19.008], [1.341, 0.413, 22.715], [1.324, 2.028, 19.198], [-0.124, 7.418, 21.319], [7.68, 3.706, 19.004], [5.441, 9.167, 23.127], [7.88, 5.671, 23.066], [5.762, 9.577, 16.038], [7.85, 7.415, 21.112], [8.753, 7.496, 17.256], [5.942, 4.129, 18.01], [5.119, 0.417, 21.312], [2.373, 1.563, 15.997], [4.902, 8.632, 17.641], [1.595, 3.128, 12.75], [3.808, 0.619, 17.352], [3.678, 8.857, 14.628], [5.001, 4.366, 15.156], [4.772, 9.083, 12.245], [1.244, 0.568, 17.251], [2.029, 5.12, 14.858], [5.354, 7.855, 12.57], [0.345, 1.034, 13.13], [1.99, 7.38, 13.861], [6.228, 0.278, 15.579], [9.092, 2.218, 19.482], [6.802, 0.17, 14.308], [5.426, 6.95, 11.543], [7.868, 7.895, 14.816], [8.643, 3.844, 14.785], [0.138, 9.014, 16.928]]}, "run_times": ["melt and quench of 2 cells with the learned potential PET-MAD, 64 runs (161 atoms): 2,542 to 6,473 s each on 4 vCPUs (AMD EPYC, Intel Xeon).", "r²SCAN relaxation, 127 runs (161 atoms): 115 to 875 s each on 16 vCPUs (AMD EPYC, Intel Xeon).", "HSE06 single point, 4 runs (161 atoms): 391 to 465 s each on 16 vCPUs (AMD EPYC)."]}